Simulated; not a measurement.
{"formula": "Cs2PtH4", "space_group": "P4_2/mnm", "property": "band gap", "method": {"name": "HSE06, without phonons or spin–orbit coupling, but for the values that name the coupling", "program": "dft", "known_error": "In our tests on nine compounds of Pd, Pt or Ir without moments, none an oxide, fluoride or chloride, HSE06 missed the measured gap by 0.3 eV on average, either way."}, "notes": ["HSE06's band edges were sought on its k-mesh, at points where the ground state's bands lie at or near their edges, and where its own levels pointed to a narrower gap. So a place that symmetry doesn't fix is usually taken from those bands, and is only rough.", "The change that spin–orbit coupling makes to the gap is from HSE06 made self-consistent with it.", "Coordinates of k are in the reciprocal axes of the conventional cell."], "values": {"band_gap_eV": 4.39, "gap_type": "indirect", "valence_top_at": "Γ", "conduction_bottom_at": "near k = (0.33, 0.33, 0)", "least_direct_gap_eV": 4.43, "least_direct_gap_at": "near k = (0.31, 0.31, 0.05)", "band_gap_with_spin_orbit_eV": 4.09, "least_direct_gap_with_spin_orbit_eV": 4.13}, "structure": {"cell": {"a": 6.195, "c": 8.779}, "sites": [["Cs", "4d", 0, 0.5, 0.25], ["Pt", "2a", 0, 0, 0], ["H", "4e", 0, 0, 0.1878], ["H", "4f", 0.1883, 0.1883, 0]], "relaxed_in": "r²SCAN", "starting_structure": "a calculated one from the Materials Project"}, "ground_state": {"method": "r²SCAN", "program": "dft", "energy_above_hull_meV_per_atom": 0, "band_gap_eV": 3.61, "band_gap_with_spin_orbit_eV": 3.28, "magnetic_order": "none"}, "run_times": {"this_property": ["HSE06 single point with band energies, 2 runs (14 atoms): 15 s (18 k-points, bands at 2 k-points) and 21 s (3×3×3 k-mesh, bands at 7 k-points) on 16 vCPUs (AMD EPYC).", "HSE06+SOC single point with band energies (14 atoms, 18 k-points, bands at 2 k-points): 75 s on 16 vCPUs (AMD EPYC).", "Together these used 30 vCPU-minutes."]}}